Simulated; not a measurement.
{"formula": "KNaUF6", "space_group": "P-3", "property": "electric field gradients and quadrupole couplings", "method": {"name": "r²SCAN+U (U = 1 eV on uranium)", "program": "dft", "known_error": "In our tests on 74 crystals, none a known magnet or with a U, 83 quadrupole couplings lay typically 10% from the measured ones, but small ones can be far off, and in four salts with nearly degenerate d orbitals Fe's Mössbauer splittings were mostly 1.6 to 3 times too large."}, "notes": ["The gradients are for atoms at rest. Vzz is the tensor's principal value of largest size. A coupling is the size of eQVzz/h, for the isotope's tabulated quadrupole moment Q (Stone, IAEA, INDC(NDS)-0833, 2021). A site's number counts its element's sites in the structure's order.", "Spin–orbit coupling is left out, which can move the gradients at and beside U. In our tests it moved some heavy elements' by next to nothing, and Bi's in Bi₂Se₃ by over half.", "The gradients are those of the magnetic state, whose order, uneven filling of the orbitals or slight distortion can give a site a gradient or an asymmetry that the structure's symmetry forbids. Where it makes a site's atoms differ, the largest is given. An NQR line leaves out the hyperfine field of that order, which would split it.", "The remaining notes are on the crystal's structure and ground state.", "The ground state's moments on uranium are the spins alone, without the orbital moments that spin–orbit coupling brings. The real moments on uranium, and their order, may be quite different, or they may vanish.", "In our tests on UO₂, CeO₂ and CeF₃, the gap in r²SCAN+U was about 1 to 3 eV too narrow (against the measured gaps in Chen and Kaltsoyannis, J. Phys. Chem. C 126, 11426, 2022; Lukens et al., Chemical Science, 2023; and Itoh et al., Journal of Luminescence, 2009).", "With spin–orbit coupling a gap in r²SCAN+U is usually too narrow, so it needn't be nearer the real one than the gap without.", "r²SCAN+U can choose the wrong magnetic order, or give one to a crystal that really has none."], "caution": "The crystal's structure or ground state is in some doubt; see the notes after the results.", "structure": {"cell": {"a": 6.225, "c": 7.77}, "sites": [["K", "2d", "1/3", "2/3", 0.1103], ["Na", "2c", 0, 0, 0.2736], ["U", "2d", "1/3", "2/3", 0.621], ["F", "6g", 0.0799, 0.39, 0.4027], ["F", "6g", 0.1097, 0.3849, 0.8212]], "relaxed_in": "r²SCAN+U (U = 1 eV on uranium)", "starting_structure": "a guess, made by putting other elements into another crystal's structure, and relaxing or resizing it with learned potentials"}, "values": {"sites": {"K": {"Vzz_1e21_V_per_m2": -0.6, "asymmetry": 0.0, "isotope": "39K", "quadrupole_coupling_size_MHz": 0.878, "highest_NQR_line_MHz": 0.439}, "Na": {"Vzz_1e21_V_per_m2": 1.62, "asymmetry": 0.0, "Vzz_axis": "along c", "isotope": "23Na", "quadrupole_coupling_size_MHz": 4.09, "highest_NQR_line_MHz": 2.04}, "U": {"Vzz_1e21_V_per_m2": null}, "F1": {"Vzz_1e21_V_per_m2": 3.56, "asymmetry": 0.6}, "F2": {"Vzz_1e21_V_per_m2": 3.34, "asymmetry": 0.32}}}, "ground_state": {"method": "r²SCAN+U", "program": "dft", "energy_above_hull_meV_per_atom": 0, "magnetic_order": "antiferromagnetic", "kind_of_order_is_decided_in_this_method": false}, "notes_on_the_results": {"notes": ["In 10²¹ V/m², Vzz comes out as −13.4 (asymmetry 0.00) at U. That isn't given as a value, since the f shell may be partly filled, and this calculation can't be relied on for which of its orbitals are filled.", "The remaining notes are on the crystal's structure and ground state.", "The magnetic order is undecided, since the lowest states are too close to rank with confidence.", "The gap depends on the order: in r²SCAN+U and on the same k-points, another state, with a net moment of 2.0 μB per formula unit, has a gap that is 0.14 eV narrower.", "The electrons with a U may settle in several states, and this is the lowest that a search found in this cell."]}, "run_times": {"this_property": ["r²SCAN+U single point with electric field gradients (18 atoms, 144 k-points, spin-polarised): 45 s on 16 vCPUs (Intel Xeon)."]}}